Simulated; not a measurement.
{"formula": "Eu2(CN2)F2", "space_group": "P-3m1", "property": "Mössbauer parameters", "of": {"nucleus": "151Eu"}, "method": {"name": "r²SCAN", "program": "dft", "known_error": "In our tests its isomer shifts missed 26 measured ones by 1.3 mm/s on average, of a range of 14."}, "notes": ["The parameters are for atoms at rest. Velocities are for the γ ray of 21.54 keV. The coupling is eQVzz, for the ground level's tabulated quadrupole moment Q of +903 mb (Stone, IAEA, INDC(NDS)-0833, 2021).", "The isomer shift is against EuF₃, from the density at the nucleus by a straight line that is fitted to the measured shifts of 26 sites. It spreads the shifts of Eu(II) about half as widely again as they are measured. For Eu(III) it has held only in oxides and a fluoride. Beside Cl and Br, r²SCAN left that ion partly divalent, and its shift 4 mm/s too low. We haven't compared this nucleus's calculated couplings with measured ones.", "Spin–orbit coupling is left out, which can move the gradients at and beside Eu. In our tests it moved some heavy elements' by next to nothing, and Bi's in Bi₂Se₃ by over half.", "The gradients are those of the magnetic state, whose order, uneven filling of the orbitals or slight distortion can give a site a gradient or an asymmetry that the structure's symmetry forbids.", "The remaining notes are on the crystal's structure and ground state.", "r²SCAN can make the volume of a compound of divalent Eu 5% too small.", "r²SCAN puts europium's filled 4f states too high, so the real gap may be much wider than r²SCAN's.", "r²SCAN can choose the wrong magnetic order, or give one to a crystal that really has none."], "caution": "The crystal's structure or ground state is in some doubt; see the notes after the results.", "values": {"sites": {"Eu": {"isomer_shift_mm_per_s": -13.4, "quadrupole_coupling_mm_per_s": 9.49, "Vzz_1e21_V_per_m2": 7.55, "asymmetry": 0, "Vzz_axis": "along c (towards a neighbouring F)"}}}, "structure": {"cell": {"a": 4.012, "c": 8.296}, "sites": [["Eu", "2d", "1/3", "2/3", 0.2945], ["C", "1a", 0, 0, 0], ["N", "2c", 0, 0, 0.1486], ["F", "2d", "1/3", "2/3", 0.5948]], "relaxed_in": "r²SCAN", "starting_structure": "a calculated one, made by putting other elements into a structure from the Materials Project or the Crystallography Open Database and relaxing it with the learned potential PET-OMat"}, "ground_state": {"method": "r²SCAN", "program": "dft", "energy_above_hull_meV_per_atom": 13, "magnetic_order": "ferromagnetic", "kind_of_order_is_decided_in_this_method": false}, "notes_on_the_results": {"notes": ["No hyperfine field is given, since in our tests at Eu and Gd its contact part was 3 to 8 times the whole measured field.", "The remaining notes are on the crystal's structure and ground state.", "The magnetic order is undecided, since the lowest states are too close to rank with confidence."]}, "run_times": {"this_property": ["r²SCAN single point with electric field gradients (7 atoms, 450 k-points, spin-polarised): 65 s on 4 vCPUs (Intel Xeon)."]}}